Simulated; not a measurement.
{"formula": "Tl2Fe(SeO3)2", "space_group": "C2/m", "property": "relaxed structure and formation energy", "method": {"name": "r²SCAN+U+rVV10 (U = 2.5 eV on Fe)", "program": "our DFT code", "known_error": "On oxides and halides with a U in our tests, it missed measured formation enthalpies by 0.03 eV per atom and volumes by 2% on average. Its competing phases and elements may have used any of our builds. Put on one zero, their energies agreed within 0.13 meV per atom in nine of ten, but about one magnetic run in fifty ended in another state."}, "notes": ["A learned potential took the relaxation's first steps, and DFT finished it. No distortion of lower symmetry was looked for, except any that an order of spins or orbitals brings, so the crystal may be unstable against one.", "The values with spin–orbit coupling rest on a further run, with no atom moved and the spins started along c. All the others leave it out. In our tests on six compounds, our DFT code and VASP differed by 0.01 eV per atom on average in the coupling's effect on the formation energy.", "The hull is built from a list of measured and predicted phases of these elements, in the same method. Most of those were relaxed by a learned potential and then loosely by DFT, which in a few left the potential's cell as it was.", "The energies of the metals with a U, and of O₂, F₂ and Cl₂, each have a shift that is fitted to measured formation enthalpies.", "A label such as O1 counts that element's sites, in the structure's order.", "The formation energy is relative to hcp Tl, Fe's fitted energy, trigonal Se and O₂'s fitted energy.", "Our list of phases has no other structure of this formula, so none was compared.", "Its gap is called direct or indirect in the zone of the magnetic cell, which is twice as large as the crystal's primitive cell and folds its bands.", "In our tests on oxides, the gap in r²SCAN with a U missed measured ones by 0.5 eV on average, and was about as often too wide as too narrow.", "r²SCAN+U+rVV10 can choose the wrong magnetic order, or give one to a crystal that really has none."], "caution": "Some of these results are doubtful; see the notes after them.", "values": {"formation_energy_eV_per_atom": -1.029, "energy_above_hull_meV_per_atom": 72, "band_gap_eV": 1.35, "gap_is_direct": false, "least_direct_gap_eV": 1.46, "density_g_per_cm3": 6.89, "volume_Å3_per_atom": 15.73, "magnetic_order": "antiferromagnetic", "kind_of_order_is_decided_in_this_method": true, "net_moment_μB_per_formula_unit": 0.0, "formation_energy_with_spin_orbit_eV_per_atom": -0.997, "band_gap_with_spin_orbit_eV": 1.25, "dimensions_of_bonding": 2, "is_polar": false, "nearest_neighbours_Å": {"Se–O": 1.68, "Fe–O": 2.15, "Tl–O": 2.6}, "neighbours": {"Tl": "5 O (1 at 2.60, 2 at 2.71 and 2 at 2.98 Å) and 3 Se (2 at 3.27 and 1 at 3.34 Å) [2 more O at 3.32 Å]", "Fe": "6 O at 2.15 Å [FeO₆ octahedron, angles 83 to 97°]", "Se": "3 O (1 at 1.68 and 2 at 1.72 Å) and 3 Tl (2 at 3.27 and 1 at 3.34 Å)", "O1": "1 Se at 1.68 Å, 1 Fe at 2.15 Å (Se–O–Fe 126°) and 1 Tl at 2.60 Å", "O2": "1 Se at 1.72 Å, 1 Fe at 2.15 Å (Se–O–Fe 135°) and 2 Tl at 2.71 and 2.98 Å"}, "shortest_distances_of_other_pairs_Å": {"Tl–Fe": 3.59, "Tl–Tl": 3.6}, "lowest_mixture_of_other_formulas": [{"formula": "TlFe(SeO3)2", "space_group": "Pnma", "share_of_atoms": 0.455, "formation_energy_eV_per_atom": -1.127, "structure_is_by_analogy": true}, {"formula": "Tl2SeO3", "space_group": "P2_1/c", "share_of_atoms": 0.409, "formation_energy_eV_per_atom": -0.962, "structure_is_from": "OQMD"}, {"formula": "Fe2O3", "space_group": "R-3c", "share_of_atoms": 0.114, "formation_energy_eV_per_atom": -1.715, "structure_is_from": "the Materials Project"}, {"formula": "Se", "share_of_atoms": 0.023}], "energy_above_that_mixture_meV_per_atom": 72}, "structure": {"cell": {"a": 8.949, "b": 5.798, "c": 7.035, "beta": 108.53}, "sites": [["Tl", "4i", 0.207, 0, 0.6383], ["Fe", "2a", 0, 0, 0], ["Se", "4i", 0.3996, 0, 0.2313], ["O", "4i", 0.2446, 0, 0.0195], ["O", "8j", 0.0165, 0.2712, 0.2146]], "relaxed_in": "r²SCAN+U+rVV10 (U = 2.5 eV on Fe)", "before_relaxation": {"source": "a calculated one from the Alexandria database", "space_group": "C2/m", "cell": {"a": 9.246, "b": 5.923, "c": 7.493, "beta": 108.64}, "sites": [["Tl", "4i", 0.2159, 0, 0.6683], ["Fe", "2a", 0, 0, 0], ["Se", "4i", 0.4004, 0, 0.2266], ["O", "4i", 0.2421, 0, 0.0294], ["O", "8j", 0.0128, 0.2715, 0.2055]]}}, "notes_on_the_results": {"notes": ["Through its 5 O, Tl shares a face with 1 Fe, an edge with 1 Se, and corners with 4 Tl (Tl–O–Tl 139°), 2 Fe and 3 Se. Through its 6 O, Fe shares faces with 2 Tl, and corners with 4 Tl and 6 Se. Through its 3 O, Se shares an edge with 1 Tl, and corners with 3 Tl and 3 Fe.", "The strongest bonds, judged by their lengths, form layers, and the shortest contact between those is Tl–O at 3.32 Å.", "Occupations of the d shells' natural orbitals, out of 1 for each spin, with U = 2.5 eV on Fe: Fe, majority 1.00 × 3, 0.99 × 2 and minority 0.97, 0.10, 0.09, 0.03 × 2.", "The electrons with a U may settle in several states, and this is the lowest that a search found in this cell."]}, "run_times": {"relaxation_and_ground_state": ["The learned potential PET-OMat, first guess at the structure, which DFT may not use (11 atoms): 11 s on 4 vCPUs (AMD EPYC).", "Our DFT code, r²SCAN+U+rVV10 single point, 6 runs (11 atoms): from 7 s (48 k-points, light settings) to 50 s (48 k-points, spin-polarised) on 4 vCPUs (Intel Xeon), summing to 2.5 min.", "Our DFT code, r²SCAN+U+rVV10 single point, 7 runs (22 atoms, spin-polarised, light settings): from 6 s (16 k-points) to 21 s (24 k-points) on 16 vCPUs, summing to 91 s.", "Our DFT code, r²SCAN+U+rVV10 search for the lowest filling of the orbitals, 2 runs (spin-polarised, light settings): 5.1 min (22 atoms, 12 k-points) and 5.2 min (11 atoms, 16 k-points) on 4 vCPUs (Intel Xeon).", "Our DFT code, r²SCAN+U+rVV10 relaxation, 5 runs (spin-polarised): from 23 s (11 atoms, 48 k-points, 3 steps) to 53 s (22 atoms, 120 k-points, 2 steps) on 16 vCPUs (Intel Xeon), summing to 3.0 min.", "Our DFT code, r²SCAN+U+rVV10 single point with band energies, 4 runs (22 atoms, spin-polarised): from 10 s (24 k-points, bands at 12 k-points) to 65 s (120 k-points, bands at 30 k-points) on 16 vCPUs (Intel Xeon), summing to 3.0 min.", "Our DFT code, r²SCAN+U+rVV10+SOC single point with band energies (22 atoms, 24 k-points, bands at 12 k-points): 58 s on 16 vCPUs (Intel Xeon).", "Together these used 3.1 vCPU-hours."]}}